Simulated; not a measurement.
{"subject": "a clean grain boundary", "material": "Mo (bcc)", "boundary": "Σ81 (778)[1-10] symmetric tilt boundary", "method": "Plane-wave PAW DFT in our DFT code, at 0 K, without vibrations or spin–orbit coupling. The cell is a periodic bicrystal of 102 atoms, with two equivalent boundaries about 13 Å apart. r²SCAN relaxed its atoms (to 0.01 eV/Å, from a shaken start in place of the program's test for saddles) and its third vector, with the other two held at r²SCAN's bulk lattice. The boundary's energy is the bicrystal's excess over the perfect crystal, on the same k-points in the plane. The work of separation is the energy to part one boundary into two faces in the same repeat, so it has no plastic work and no larger reconstruction. The faces are as the cut leaves them, and may keep part of the boundary. r²SCAN relaxed the faces on a coarser mesh, and their energy is on the bicrystal's. The values in PBEsol and RPBE are single points on r²SCAN's structures, scaled evenly to each method's own bulk volume. The bicrystal's mesh has 56 k-points, a Gaussian smearing of 0.15 eV is extrapolated to none, and the smooth cutoff's middle is 450 eV in r²SCAN, 450 eV in PBEsol and 450 eV in RPBE. The search for lower electronic states was on for these energies.", "search": "Potentials only proposed the structures. 735 trials, many with annealing, varied the grains' slide and the boundary's number of atoms, in repeats of up to 2 coincidence cells. Most ran on the learned potential NEP89, and the learned potential PET-MAD ranked the best. The first two searches, which were independent, ended on the same energy. r²SCAN relaxed 4 candidates, and this is the lowest that ended soundly, or the simplest within 0.003 J/m² plus 0.7% of it. The cut is the weakest that the potential found among 86 flat and wavy ones, with the two weakest compared in r²SCAN.", "lab_check": "This sort missed its lab check, of clean boundaries in metals. The median of three of our higher-energy boundaries stood for a polycrystal. The energies were measured hot, and ours are at 0 K. Works of separation are unchecked.", "our_tests": "These are of samples from all our crystals. Of 62 boundaries searched again, about three times as long and from other seeds, 4 fell by 3 to 5% in energy and no other by over 1%. In 30, grains 1.7 times as thick changed the energy by 1.3% on average (at most 6.5%), and the excess volume by 0.03 Å (10% of its mean). Relaxing 13 again, with no symmetry and the program's own tolerances and test for saddles, left 12 within 0.5%, while one grain of the other transformed. On six, VASP's r²SCAN was within 3% of our DFT code's in the work of separation, and in the energy within 4%, or 0.003 J/m² for a twin of 0.02.", "geometry": {"relation": "The upper grain is the lower one turned by 180° about the boundary's normal.", "disorientation_deg": 60.4, "lower_grain's_directions": {"x": "[1-10]", "y": "[44-7]"}, "r²SCAN_lattice_constants_A": [3.151, 3.151, 3.151], "in_series": ["symmetric tilt about [1-10], at 102.1° (the tilt angle, which is 0° on (001))"]}, "boundary_energy_J_m2": {"r²SCAN": 2.105, "PBEsol": 2.052, "RPBE": 1.877}, "work_of_separation_J_m2": {"r²SCAN": 4.37, "PBEsol": 4.69, "RPBE": 3.77}, "agreement": "The methods agree on the sign of the boundary's energy, and span 11% of r²SCAN's value. The methods agree on the sign of the work of separation, and span 21% of r²SCAN's value.", "r²SCAN_form": {"about": "A bond joins atoms within 3.8 Å. An atom is disturbed if its nearest shells, of twelve or more atoms, lie, as a root mean square, over a tenth of the shortest bond from their places in either grain. A hole's radius is the distance from its middle to the nearest nucleus. Counts are for one boundary.", "excess_volume_A3_per_A2": 0.25, "repeat_in_coincidence_cells": 1, "repeat's_area_A2": 63.2, "the_boundary's_plane_is": "no mirror or glide plane", "disturbed_atoms_per_nm2": 30.1, "net_bonds_missing_per_nm2": 15.8, "bonds_cut_in_separation_per_nm2": 53.8, "shortest_distances_A": {"bicrystal": {"Mo–Mo": 2.39}, "bulk": {"Mo–Mo": 2.73}}, "roomiest_hole's_radius_A": {"bicrystal": 2.14, "bulk": 1.76}}, "r²SCAN_sites": {"about": "The 12 most disturbed of the boundary's unlike sites, and then the bulk's.", "columns": ["element", "height_over_the_boundary_A", "in_each_repeat", "bonds", "shortest_bond_A", "mean_bond_A", "voronoi_volume_A3", "bader_charge_e"], "rows": [["Mo", 0.45, 1, 11, 2.48, 2.8, 15.6, -0.23], ["Mo", 0.41, 1, 11, 2.39, 2.78, 15.1, -0.19], ["Mo", -2.0, 1, 12, 2.48, 2.87, 15.5, -0.2], ["Mo", 1.79, 1, 11, 2.43, 2.78, 15.3, -0.21], ["Mo", 0.58, 1, 13, 2.63, 2.91, 16.7, 0.0], ["Mo", -0.61, 1, 12, 2.43, 2.85, 15.1, -0.2], ["Mo", -1.92, 1, 12, 2.39, 2.83, 15.0, -0.16], ["Mo", -0.79, 1, 14, 2.64, 3.0, 18.0, 0.12], ["Mo", 0.64, 1, 15, 2.7, 3.05, 18.1, 0.13], ["Mo", -0.73, 1, 13, 2.65, 2.92, 16.6, 0.0], ["Mo", -0.95, 1, 14, 2.63, 3.01, 18.0, 0.1], ["Mo", 1.18, 1, 13, 2.63, 2.96, 17.3, 0.03], ["Mo", "bulk", null, 14, 2.73, 2.91, 15.6, 0.0]]}, "r²SCAN_other_forms": [{"repeat_in_coincidence_cells": 1, "boundary_energy_J_m2": 2.134, "excess_volume_A3_per_A2": 0.27}, {"repeat_in_coincidence_cells": 1, "boundary_energy_J_m2": 2.17, "excess_volume_A3_per_A2": 0.26}], "r²SCAN_structure": {"about": "The relaxed bicrystal, in Cartesian Å. One boundary lies at z = 12.88, and the other at about 0.", "cell": [[4.456, 0.0, 0.0], [2.228, 14.178, 0.0], [0.0, 0.0, 25.758]], "atoms": ["Mo 4.46 8.45 0.41", "Mo 2.23 4.67 0.45", "Mo 4.46 0.80 0.58", "Mo 4.46 11.14 0.64", "Mo 2.23 7.22 1.09", "Mo 4.46 3.36 1.18", "Mo 4.46 13.59 1.79", "Mo 2.23 9.84 1.92", "Mo 4.46 5.95 2.08", "Mo 2.23 2.10 2.18", "Mo 2.23 12.40 2.57", "Mo 4.46 8.61 2.91", "Mo 2.23 4.73 3.03", "Mo 4.46 0.90 3.28", "Mo 4.46 11.20 3.60", "Mo 2.23 7.36 3.82", "Mo 4.46 3.47 3.98", "Mo 4.46 13.84 4.33", "Mo 2.23 10.00 4.59", "Mo 4.46 6.12 4.78", "Mo 2.23 2.27 5.00", "Mo 2.23 12.61 5.30", "Mo 4.46 8.76 5.58", "Mo 2.23 4.89 5.74", "Mo 4.46 1.05 6.02", "Mo 4.46 11.39 6.32", "Mo 2.23 7.54 6.54", "Mo 4.46 3.66 6.74", "Mo 4.46 14.00 7.03", "Mo 2.23 10.18 7.32", "Mo 4.46 6.30 7.51", "Mo 2.23 2.44 7.73", "Mo 2.23 12.79 8.06", "Mo 4.46 8.95 8.28", "Mo 2.23 5.07 8.43", "Mo 4.46 1.22 8.77", "Mo 4.46 11.56 9.06", "Mo 2.23 7.71 9.25", "Mo 4.46 3.84 9.44", "Mo 2.23 0.02 9.75", "Mo 2.23 10.37 10.07", "Mo 4.46 6.51 10.24", "Mo 2.23 2.61 10.47", "Mo 2.23 12.93 10.79", "Mo 4.46 9.10 10.88", "Mo 2.23 5.20 10.96", "Mo 4.46 1.52 11.56", "Mo 4.46 11.80 11.93", "Mo 2.23 8.08 12.09", "Mo 4.46 4.10 12.15", "Mo 2.23 0.23 12.27", "Mo 2.23 5.73 13.29", "Mo 4.46 9.51 13.33", "Mo 2.23 13.37 13.46", "Mo 2.23 3.03 13.52", "Mo 4.46 6.96 13.97", "Mo 2.23 10.82 14.06", "Mo 2.23 0.59 14.67", "Mo 4.46 4.34 14.80", "Mo 2.23 8.23 14.96", "Mo 4.46 12.08 15.06", "Mo 4.46 1.78 15.45", "Mo 2.23 5.57 15.79", "Mo 4.46 9.45 15.91", "Mo 2.23 13.28 16.15", "Mo 2.23 2.97 16.48", "Mo 4.46 6.82 16.70", "Mo 2.23 10.71 16.86", "Mo 2.23 0.34 17.21", "Mo 4.46 4.18 17.47", "Mo 2.23 8.06 17.66", "Mo 4.46 11.90 17.87", "Mo 4.46 1.57 18.18", "Mo 2.23 5.42 18.46", "Mo 4.46 9.29 18.62", "Mo 2.23 13.13 18.90", "Mo 2.23 2.79 19.20", "Mo 4.46 6.64 19.42", "Mo 2.23 10.52 19.62", "Mo 2.23 0.17 19.91", "Mo 4.46 4.00 20.19", "Mo 2.23 7.87 20.39", "Mo 4.46 11.74 20.61", "Mo 4.46 1.39 20.94", "Mo 2.23 5.23 21.15", "Mo 4.46 9.10 21.31", "Mo 2.23 12.96 21.65", "Mo 2.23 2.62 21.94", "Mo 4.46 6.47 22.13", "Mo 2.23 10.33 22.32", "Mo 4.46 14.16 22.63", "Mo 4.46 3.81 22.95", "Mo 2.23 7.67 23.12", "Mo 4.46 11.56 23.35", "Mo 4.46 1.25 23.67", "Mo 2.23 5.08 23.76", "Mo 4.46 8.98 23.84", "Mo 2.23 12.66 24.43", "Mo 2.23 2.38 24.81", "Mo 4.46 6.10 24.97", "Mo 2.23 10.08 25.03", "Mo 4.46 13.95 25.15"]}, "run_times": ["search for the boundary's low forms, on the learned potential NEP89 (in LAMMPS) and the learned potential PET-MAD, 2 runs: 500 to 527 s each on 16 vCPUs (AMD EPYC).", "r²SCAN relaxation of the bulk, in our DFT code (1 atoms): 12 s on 16 vCPUs (AMD EPYC).", "r²SCAN relaxation of one form of the boundary, with single points of it and of the perfect crystal, in our DFT code, 3 runs (102 atoms): 539 to 692 s each on 16 vCPUs (AMD EPYC, Intel Xeon).", "r²SCAN relaxation of one form of the boundary, with single points of it and of the perfect crystal, in our DFT code (202 atoms): 903 s on 32 vCPUs (AMD EPYC).", "r²SCAN single points of the bicrystal and the perfect crystal, in our DFT code, 3 runs (102 atoms): 986 to 1,025 s each on 32 vCPUs (AMD EPYC, Intel Xeon).", "search for the weakest cut, on the learned potential PET-MAD (102 atoms): 75 s on 16 vCPUs (Intel Xeon).", "r²SCAN relaxation and single point of the cleaved cell, in our DFT code, 2 runs (102 atoms): 824 to 2,169 s each on 32 vCPUs (AMD EPYC).", "PBEsol relaxation of the bulk, in our DFT code (1 atoms): 13 s on 16 vCPUs (AMD EPYC).", "PBEsol single points of the bicrystal and the perfect crystal, in our DFT code (102 atoms): 1,115 s on 16 vCPUs (Intel Xeon).", "PBEsol single point of the cleaved cell, in our DFT code (102 atoms): 499 s on 32 vCPUs (AMD EPYC).", "RPBE relaxation of the bulk, in our DFT code (1 atoms): 13 s on 16 vCPUs (AMD EPYC).", "RPBE single points of the bicrystal and the perfect crystal, in our DFT code (102 atoms): 2,155 s on 16 vCPUs (Intel Xeon).", "RPBE single point of the cleaved cell, in our DFT code (102 atoms): 793 s on 32 vCPUs (Intel Xeon)."]}